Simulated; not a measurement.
{"formula": "Zn2HfO4", "space_group": "C2/m", "property": "Seebeck coefficient against doping and temperature", "of": {"carriers": "electrons"}, "method": {"name": "Boltzmann equation at a constant relaxation time, on HSE06's bands with spin–orbit coupling, as our own script fitted them to its levels and r²SCAN's", "program": "The DFT code and BoltzTraP2 26.3.1", "known_error": "In our only tests with gaps over 1 eV in r²SCAN, on three oxides and TiCoSb, whose gaps reach 2.2 eV, it fell short of all 14 measured coefficients, typically by a third."}, "notes": ["BoltzTraP2 interpolated the bands from 275 k-points that symmetry leaves distinct, and misses further points near the edges by about 1 meV.", "Each mass is that of one parabolic band with as many electrons and the same conductivity or Seebeck coefficient.", "The values without an axis are for grains of all orientations side by side. In so low a symmetry the axes are the conductivity's principal ones, which are found anew at each doping and temperature.", "While one sign of carrier conducts, the coefficient depends on how the relaxation time changes with energy, and not on its length. The second set of values has scattering in proportion to the density of states, which in doped crystals missed measurements by more, nearly always falling short, and sometimes had the wrong sign.", "The highest power factor is sought among the dopings of 10¹⁷ to 10²¹ per cm³ that give the coefficient the carriers' own sign, and leave the Fermi level within 0.5 eV of the gap.", "Doping only moves the Fermi level in the static crystal's bands, which is crude at 10²¹ per cm³. Phonon drag and polarons are left out, and whether the crystal can be so doped or so heated isn't calculated.", "The remaining notes are on the crystal's structure and ground state.", "The gap in r²SCAN is typically 20 to 30% too narrow, by our tests."], "caution": "Some of these results are doubtful; see the notes after them.", "values": {"net_doping_per_cm3": [1e+18, 1e+19, 1e+20, 1e+21], "seebeck_coefficient_microvolt_per_K": {"300 K": [-367, -180, -53, null], "600 K": [-458, -264, -100, null], "900 K": [-512, -316, -139, null]}, "seebeck_coefficient_with_scattering_by_density_of_states_microvolt_per_K": {"300 K": [-318, -139, -32, null], "600 K": [-408, -216, -65, null], "900 K": [-460, -265, -95, null]}, "seebeck_coefficient_by_axis_microvolt_per_K": {"best conducting": {"300 K": [-367, -180, -53, null], "600 K": [-458, -264, -100, null], "900 K": [-512, -316, -139, null]}, "second": {"300 K": [-367, -180, -53, null], "600 K": [-457, -263, -100, null], "900 K": [-512, -316, -139, null]}, "third": {"300 K": [-368, -181, -53, null], "600 K": [-458, -264, -99, null], "900 K": [-511, -315, -138, null]}}, "conductivity_over_relaxation_time_1e18_per_ohm_m_s": {"300 K": [0.074, 0.73, 6.8, null], "600 K": [0.071, 0.71, 6.7, null], "900 K": [0.069, 0.69, 6.5, null]}, "conductivity_over_relaxation_time_by_axis_1e18_per_ohm_m_s": {"best conducting": {"300 K": [0.084, 0.83, 7.8, null], "600 K": [0.081, 0.81, 7.6, null], "900 K": [0.078, 0.78, 7.5, null]}, "second": {"300 K": [0.069, 0.69, 6.4, null], "600 K": [0.067, 0.66, 6.3, null], "900 K": [0.064, 0.64, 6.1, null]}, "third": {"300 K": [0.069, 0.68, 6.3, null], "600 K": [0.066, 0.66, 6.2, null], "900 K": [0.064, 0.64, 6.1, null]}}, "fermi_level_above_the_conduction_band_bottom_eV": {"300 K": [-0.04, 0.03, 0.2, null], "600 K": [-0.15, -0.02, 0.19, null], "900 K": [-0.27, -0.08, 0.17, null]}, "conductivity_mass_in_electron_masses": {"300 K": [0.38, 0.38, 0.41, null], "600 K": [0.39, 0.4, 0.42, null], "900 K": [0.41, 0.41, 0.43, null]}, "seebeck_mass_in_electron_masses": {"300 K": [0.37, 0.38, 0.39, null], "600 K": [0.38, 0.38, 0.39, null], "900 K": [0.38, 0.38, 0.39, null]}, "highest_power_factor_over_relaxation_time_1e10_W_per_m_K2_s": {"300 K": 2.5, "600 K": 7.0, "900 K": 13}, "doping_at_that_power_factor_per_cm3": {"300 K": 2e+19, "600 K": 6e+19, "900 K": 1e+20}, "seebeck_coefficient_at_that_power_factor_microvolt_per_K": {"300 K": -130, "600 K": -134, "900 K": -136}, "gap_of_these_bands_eV": 4.55}, "structure": {"cell": {"a": 11.036, "b": 3.248, "c": 5.208, "beta": 107.43}, "sites": [["Zn", "4i", 0.3345, 0, 0.4068], ["Hf", "2a", 0, 0, 0], ["O", "4i", 0.1448, 0, 0.3671], ["O", "4i", 0.4151, 0, 0.1344]], "relaxed_in": "r²SCAN", "starting_structure": "a calculated one from the Alexandria database"}, "ground_state": {"method": "r²SCAN", "program": "dft", "energy_above_hull_meV_per_atom": 68, "magnetic_order": "none"}, "notes_on_the_results": {"notes": ["The bands are r²SCAN's, corrected by a fit to HSE06's own levels at 61 k-points. Near the edges the fit misses a point that is left out of it by about 4 meV, on average.", "The bands have a gap of 4.55 eV, against a gap of 3.32 eV in r²SCAN with spin–orbit coupling.", "Within 0.3 eV of their bottom, the conduction bands have minima at Γ (one valley).", "A null Seebeck coefficient at one doping is where the Fermi level would lie over 0.5 eV beyond the gap, which wasn't calculated."]}, "run_times": {"this_property": ["r²SCAN+SOC single point with band energies, 5 runs (7 atoms, 120 k-points): from 7 s (bands at 35 k-points) to 13 s (bands at 91 k-points) on 16 vCPUs (AMD EPYC), summing to 47 s.", "Gaussian-process model of a hybrid's correction to the bands, 3 runs: 1 to 2 s each on 4 vCPUs (AMD EPYC), summing to 4 s.", "HSE06+SOC single point with band energies, 2 runs (7 atoms, 72 k-points, light settings): 41 s (bands at 16 k-points) and 43 s (bands at 20 k-points) on 16 vCPUs (AMD EPYC).", "BoltzTraP2, band interpolation and Boltzmann transport (7 atoms, 6 bands, 275 irreducible k-points): 10 s on 4 vCPUs (AMD EPYC).", "BoltzTraP2, band interpolation and search for valleys (7 atoms, 6 bands, 275 irreducible k-points): 6 s on 4 vCPUs (AMD EPYC).", "Together these used 36 vCPU-minutes."]}}